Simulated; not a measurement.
{"material": "amorphous Si₅₀H₃₃N₁₇ at 1.855 g/cm³", "family": "covalent amorphous films", "design": {"base": "Si", "second": "N", "second_percent": 17, "third": "H", "third_percent": 33, "fourth": null, "fourth_percent": 0, "packing": 80}, "nominal_atomic_percent": {"H": 33.0, "N": 17.0, "Si": 50.0}, "method": "One cell of this glass, which learned potentials quenched from the melt and DFT then relaxed. One cell's values scatter about the glass's. Springs hindered gas molecules from forming while it was hot, and where there is Si they also hinder any O from bonding to C or H. The density is an input. So fast a quench leaves far more dangling bonds than a real film has, and the composition may really crystallise or unmix. VASP then calculated the cells in r²SCAN+rVV10 at one k-point, without spin. A learned potential proposes how the ions follow a strain or a field, and directions in which it slides are pinned. That can leave one cell's modulus a fifth too high. The moduli are Voigt's averages, an upper bound. Neighbours are counted within 0.4 Å of the sum of their covalent radii but not across four-membered rings, and their means are over the atoms other than hydrogen. The mean bond length averages each kind of bond's median, and leaves out bonds to hydrogen. The formation energy is from the elements' crystals and molecules, with no correction. The electrons' responses are plain r²SCAN's. The spectrum is of independent electrons on a finer mesh, with the empty bands raised by HSE06's shift. The index is at 633 nm, from ε∞ in a finite field, with that spectrum's dispersion.", "check_against_measurements": {"summary": "Against measurements on deposited films, at their measured densities, this method's mean error, and its root-mean-square error in a change, were: Young's modulus 15% high and 31% (9 cases, and 4 with no value); index 31% high and 76% (10 cases, and 7 with no value); dielectric constant κ 4% low and 23% (13 cases, and 1 with no value). Over amorphous materials of all sorts, they were 1% high and 2% for 50 bond lengths, and 1% high and 13% for 53 coordination numbers. The index did no better than predicting no change. No formation energy or thermal conductivity was compared.", "properties": {"Young's modulus": {"bar": "missed, with an error in a change of 31%, against a bar of 22% and 143% for predicting no change", "least_change_taken_as_resolved": "37%"}, "dielectric constant κ": {"bar": "missed, with an error in a change of 23%, against a bar of 15% and 40% for predicting no change", "least_change_taken_as_resolved": "27%"}, "mean bond length": {"bar": "missed, with an error in a change of 2.7% among films, against a bar of 2% and 22% for predicting no change", "least_change_taken_as_resolved": "4%"}, "mean coordination number": {"bar": "missed, with an error in a change of 13% (15% among films), against a bar of 10% and 69% for predicting no change", "least_change_taken_as_resolved": "17%"}}, "failed": {"refractive index": "an error in a change of 76%, against a bar of 3.5% and 18% for predicting no change"}}, "atoms_in_the_cell": {"H": 42, "N": 22, "Si": 64}, "density_g_per_cm3": 1.855, "youngs_modulus_gpa": 60.29, "mean_coordination": 3.744, "mean_bond_length_angstrom": 2.084, "formation_energy_ev_per_atom": -0.193, "pressure_gpa": -2.092, "bulk_modulus_gpa": 33.132, "shear_modulus_gpa": 25.19, "electronic_dielectric_constant": 6.736, "hse06_gap_between_levels_at_gamma_ev": 0.751, "failures": [], "structure_from_the_learned_potential": {"cubic_cell_side_angstrom": 12.435, "positions_angstrom": {"H": [[7.619, 7.213, 10.126], [6.724, 2.513, 1.817], [0.097, 11.949, 2.913], [6.083, 2.711, 8.944], [1.137, 4.836, 3.909], [2.34, 0.407, 12.397], [4.307, 1.292, 9.802], [0.118, 8.578, 5.864], [1.228, 3.39, 12.029], [3.383, 5.455, 8.523], [1.107, 1.537, 2.985], [4.102, 2.425, 6.624], [2.273, 8.539, 7.365], [2.671, 9.561, 2.141], [12.358, 0.647, 10.895], [4.692, 4.626, 6.665], [11.69, 5.226, 2.66], [9.351, 3.189, 10.053], [4.492, 3.559, 2.354], [9.741, 10.94, 1.107], [6.472, 3.422, 4.997], [9.012, 8.345, 1.242], [10.417, 4.424, 11.611], [0.39, 8.54, 3.502], [12.136, 3.054, 4.654], [2.128, 3.369, 1.914], [1.426, 2.074, 6.827], [7.051, 8.992, 2.389], [11.351, 10.656, 4.528], [0.768, 5.357, 0.839], [2.303, 7.394, 2.434], [1.173, 12.223, 7.574], [5.652, 5.189, 9.981], [1.374, 2.881, 9.104], [5.65, 3.269, 11.422], [11.164, 1.656, 1.074], [10.213, 8.601, 3.257], [0.801, 7.862, 0.859], [3.483, 2.479, 12.323], [9.641, 7.556, 11.338], [9.706, 5.605, 9.878], [0.175, 10.036, 1.602]], "N": [[1.459, 10.614, 4.812], [4.668, 8.303, 3.08], [2.225, 5.287, 6.201], [3.976, 10.104, 6.217], [7.384, 11.108, 12.386], [4.081, 11.172, 3.593], [6.158, 12.422, 2.208], [7.874, 1.503, 3.909], [7.114, 10.112, 9.709], [2.544, 8.069, 4.898], [4.977, 0.342, 12.168], [3.593, 1.19, 2.168], [2.831, 0.339, 5.604], [12.365, 0.565, 5.33], [2.841, 2.955, 4.406], [3.641, 5.64, 3.745], [4.426, 7.193, 6.832], [9.874, 12.228, 11.337], [6.783, 1.572, 6.696], [5.129, 1.24, 4.487], [4.866, 10.301, 0.972], [8.623, 0.884, 1.2]], "Si": [[3.906, 10.423, 9.77], [11.229, 9.067, 9.048], [6.614, 1.946, 5.018], [5.622, 4.755, 11.401], [7.491, 7.884, 5.31], [9.369, 5.9, 8.455], [3.361, 8.481, 6.366], [3.121, 11.145, 5.052], [6.386, 7.93, 3.187], [8.68, 4.778, 3.595], [9.373, 2.466, 3.785], [9.226, 2.285, 8.875], [0.635, 7.463, 8.816], [2.011, 8.902, 10.22], [7.329, 1.233, 2.28], [0.315, 3.852, 8.681], [9.31, 8.182, 8.194], [6.796, 5.721, 2.405], [6.158, 7.189, 7.167], [8.679, 9.529, 6.458], [10.284, 7.966, 1.911], [1.047, 8.92, 4.762], [8.93, 11.876, 0.297], [9.142, 0.07, 9.756], [8.161, 7.541, 11.482], [4.084, 9.847, 2.444], [9.252, 11.795, 6.491], [9.555, 4.32, 0.396], [2.383, 2.26, 2.853], [1.44, 4.865, 12.043], [6.938, 11.87, 9.511], [2.439, 4.657, 4.582], [1.302, 0.672, 6.397], [8.754, 5.868, 5.574], [0.058, 11.584, 4.343], [0.145, 5.612, 10.217], [11.298, 1.987, 5.293], [4.535, 5.035, 2.346], [9.81, 2.162, 1.446], [10.702, 11.327, 8.414], [10.92, 3.011, 7.398], [3.678, 5.555, 0.082], [7.086, 9.64, 11.392], [3.326, 7.72, 11.743], [6.916, 12.294, 7.184], [3.285, 7.333, 3.529], [4.852, 0.064, 10.446], [12.292, 9.726, 11.048], [5.118, 10.587, 7.478], [3.69, 5.622, 7.083], [11.472, 11.909, 10.656], [5.898, 11.651, 0.703], [6.982, 9.189, 8.21], [7.503, 5.557, 0.168], [4.825, 9.4, 11.86], [7.421, 5.133, 7.391], [3.732, 1.795, 5.354], [3.569, 1.11, 0.425], [10.793, 5.277, 6.702], [0.78, 5.611, 7.193], [7.148, 2.793, 7.906], [10.338, 5.628, 2.177], [12.15, 8.877, 0.797], [4.731, 0.273, 3.125]]}}, "structure_relaxed_by_dft": {"cubic_cell_side_angstrom": 12.435, "positions_angstrom": {"H": [[7.715, 7.181, 10.126], [6.666, 2.542, 1.755], [0.14, 11.98, 2.878], [5.96, 2.759, 8.88], [1.095, 4.849, 3.986], [2.341, 0.353, 12.413], [4.277, 1.35, 9.853], [0.109, 8.595, 5.908], [1.349, 3.384, 11.806], [3.656, 5.233, 8.482], [1.074, 1.543, 2.98], [4.047, 2.407, 6.664], [2.296, 8.505, 7.405], [2.636, 9.533, 2.147], [12.342, 0.761, 11.023], [4.749, 4.607, 6.4], [11.7, 5.209, 2.705], [9.29, 3.257, 10.079], [4.519, 3.545, 2.35], [9.754, 10.973, 1.164], [6.397, 3.456, 5.003], [8.998, 8.357, 1.342], [10.43, 4.454, 11.624], [0.365, 8.476, 3.521], [12.114, 3.041, 4.758], [2.122, 3.392, 1.914], [1.354, 1.952, 6.957], [7.039, 8.987, 2.405], [11.351, 10.623, 4.437], [0.685, 5.378, 0.504], [2.271, 7.37, 2.443], [1.144, 12.03, 7.521], [5.743, 5.04, 10.025], [1.25, 2.837, 9.13], [5.758, 3.176, 11.565], [11.147, 1.684, 1.062], [10.259, 8.583, 3.334], [0.78, 7.872, 0.853], [3.478, 2.466, 12.325], [9.675, 7.577, 11.439], [9.739, 5.651, 9.912], [0.203, 10.04, 1.673]], "N": [[1.447, 10.587, 4.79], [4.648, 8.294, 3.102], [2.249, 5.255, 6.263], [3.971, 10.069, 6.199], [7.391, 11.112, 12.415], [4.056, 11.165, 3.582], [6.13, 0.003, 2.205], [7.824, 1.56, 3.875], [7.157, 10.136, 9.733], [2.515, 8.031, 4.92], [4.967, 0.32, 12.165], [3.569, 1.194, 2.173], [2.795, 0.314, 5.597], [12.347, 0.523, 5.32], [2.809, 2.939, 4.416], [3.619, 5.617, 3.76], [4.444, 7.156, 6.819], [9.864, 12.258, 11.37], [6.802, 1.586, 6.677], [5.095, 1.243, 4.498], [4.841, 10.282, 0.972], [8.594, 0.924, 1.188]], "Si": [[3.942, 10.435, 9.75], [11.103, 9.216, 9.149], [6.573, 1.978, 5.011], [5.669, 4.66, 11.463], [7.511, 7.922, 5.339], [9.349, 5.923, 8.5], [3.36, 8.44, 6.376], [3.105, 11.123, 5.042], [6.37, 7.933, 3.217], [8.689, 4.783, 3.608], [9.352, 2.47, 3.78], [9.143, 2.311, 8.932], [0.561, 7.667, 8.758], [2.015, 8.959, 10.253], [7.279, 1.273, 2.243], [0.171, 3.755, 8.66], [9.313, 8.203, 8.164], [6.804, 5.721, 2.433], [6.161, 7.241, 7.206], [8.742, 9.563, 6.449], [10.298, 7.988, 1.965], [1.022, 8.894, 4.775], [8.931, 11.889, 0.332], [9.108, 0.105, 9.806], [8.183, 7.556, 11.505], [4.054, 9.833, 2.433], [9.312, 11.839, 6.399], [9.569, 4.362, 0.408], [2.356, 2.262, 2.851], [1.617, 4.846, 11.897], [6.937, 11.899, 9.496], [2.419, 4.64, 4.613], [1.267, 0.576, 6.417], [8.763, 5.891, 5.585], [0.061, 11.563, 4.296], [0.442, 5.637, 9.961], [11.252, 1.929, 5.292], [4.541, 5.026, 2.364], [9.796, 2.191, 1.437], [10.704, 11.457, 8.433], [10.788, 2.97, 7.381], [3.767, 5.608, 0.093], [7.092, 9.658, 11.417], [3.648, 7.592, 11.243], [6.962, 12.278, 7.128], [3.261, 7.314, 3.535], [4.837, 0.092, 10.429], [12.286, 9.812, 11.097], [5.125, 10.607, 7.435], [3.791, 5.539, 7.036], [11.488, 12.008, 10.72], [5.883, 11.637, 0.706], [6.968, 9.222, 8.254], [7.517, 5.577, 0.189], [4.834, 9.407, 11.827], [7.42, 5.143, 7.42], [3.697, 1.782, 5.378], [3.561, 1.091, 0.425], [10.781, 5.283, 6.765], [0.795, 5.628, 7.24], [7.09, 2.802, 7.912], [10.363, 5.648, 2.202], [12.151, 8.915, 0.829], [4.706, 0.273, 3.129]]}}, "run_times": ["melt and quenches on learned NEPs in LAMMPS, and an anneal on PET-MAD-S 1.6, 6 runs (128 to 132 atoms): 5,037 to 5,230 s each on 4 vCPUs (AMD EPYC).", "r²SCAN+rVV10 relaxation in VASP, 6 runs (128 to 132 atoms): 377 to 1,442 s each on 16 vCPUs (AMD EPYC, Intel Xeon).", "r²SCAN response to a field in VASP, 4 runs (128 to 132 atoms): 1,192 to 3,266 s each on 16 vCPUs (AMD EPYC, Intel Xeon).", "r²SCAN+rVV10 force constants in VASP, 4 runs (128 to 132 atoms): 549 to 1,252 s each on 16 vCPUs (AMD EPYC, Intel Xeon).", "r²SCAN+rVV10 elastic constants in VASP, 6 runs (128 to 132 atoms): 939 to 1,664 s each on 16 vCPUs (AMD EPYC, Intel Xeon).", "HSE06 levels in VASP, 4 runs (128 to 132 atoms): 140 to 161 s each on 16 vCPUs (AMD EPYC).", "r²SCAN optical spectrum in VASP, 4 runs (128 to 132 atoms): 448 to 3,599 s each on 16 vCPUs (AMD EPYC, Intel Xeon).", "r²SCAN response to a field in VASP (again, by damped steps, as the Born charges had missed their sum rule) (128 atoms): 2,706 s on 16 vCPUs (Intel Xeon)."]}